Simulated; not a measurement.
{"formula": "Ca3LaRhO6", "space_group": "R-3c", "property": "spin–orbit splittings at the band edges", "method": {"name": "r²SCAN with spin–orbit coupling", "program": "dft", "known_error": "In our tests on 11 semiconductors with no atom heavier than tellurium, r²SCAN's split-off energies were typically 5% under the measured ones (in Carrier and Wei, arXiv:cond-mat/0403409), while its gaps are usually too narrow, and its spin splittings have had only one test against measurement (Sakano et al., arXiv:1205.3005)."}, "notes": ["The bands, and so the gap, were made self-consistent with spin–orbit coupling, with no atom moved.", "The crystal has an inversion, which with time reversal keeps every level twofold, so no band's spins are split.", "Coordinates of k are in the reciprocal axes of the conventional cell.", "The remaining notes are on the crystal's structure and ground state.", "In our tests on compounds of Rh, Ir, Pd, Pt or Au with oxygen or a halogen, the gap in r²SCAN was typically 30 to 50% narrower than HSE06's, which may itself be too wide."], "values": {"r²SCAN_gap_without_the_coupling_eV": 2.32, "r²SCAN_gap_with_the_coupling_eV": 2.31, "valence_top_at": "zone-boundary point k = (0.5, 0.5, 0)", "conduction_bottom_at": "Γ", "valence_spin_splitting_meV": 0, "valence_spin_splitting_coefficient_α_eV_Å": 0, "conduction_spin_splitting_meV": 0, "conduction_spin_splitting_coefficient_α_eV_Å": 0}, "structure": {"cell": {"a": 9.388, "c": 11.453}, "sites": [["Ca", "18e", 0.3717, 0, 0.25], ["La", "6a", 0, 0, 0.25], ["Rh", "6b", 0, 0, 0], ["O", "36f", 0.0356, 0.1974, 0.3973]], "relaxed_in": "r²SCAN", "starting_structure": "a guess, made by putting other elements into a known structure and scaling its cell"}, "ground_state": {"method": "r²SCAN", "program": "dft", "energy_above_hull_meV_per_atom": 104, "magnetic_order": "none"}, "notes_on_the_results": {"notes": ["Without the coupling, neither edge is a threefold level that lies clear of the other bands, so no split-off energy is given."]}, "run_times": {"this_property": ["r²SCAN+SOC single point with band energies (22 atoms, 32 k-points, with a search for the band edges over many further k-points): 24 s on 16 vCPUs (AMD EPYC)."]}}